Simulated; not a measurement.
{"formula": "In7GaP8", "space_group": "F-43m", "property": "point defect", "of": {"defect": "interstitial P"}, "method": {"name": "r²SCAN+rVV10 supercell at one k-point, searched from several starting structures in PBEsol, corrected for its size, and set against HSE06's band edges", "program": "VASP 6.6.1, with our DFT code for the band edges and the permittivity, and pydefect 0.10.1 for the correction", "known_error": "This sort of defect wasn't checked systematically, but donors' levels deeper than 0.1 eV were 0.4 eV from measured ones on average, and anion vacancies' 0.6 eV; formation energies were 0.5 eV off for Schottky and Frenkel pairs, nearly all in halides, and a like calculation of neutral oxygen vacancies was 0.8 eV off."}, "notes": ["Charges from +1 to −3 were calculated, in a supercell of 64 atoms whose images lie 11.7 Å apart. There, at one mean-value k-point, away from Γ, VASP relaxed 17 defect structures with PBEsol, and then, with r²SCAN+rVV10, the best at each charge that the defect held. A relaxation stops, often at its first step in the second functional, once it is predicted to gain under 4 meV more in the first or 8 meV in the second, and that gain is counted. One that runs out of steps may have up to 50 meV left. The size correction (after Kumagai and Oba) uses a static permittivity of 12.5."], "caution": "Some of these results are doubtful; see the notes after them.", "values": {"host_band_gap_eV": 1.41, "stable_charges": [1, 0, -1], "transition_levels": [{"charges": "+1/0", "above_valence_band_eV": 0.74, "below_conduction_band_eV": 0.67}, {"charges": "0/-1", "above_valence_band_eV": 1.29, "below_conduction_band_eV": 0.11}], "formation_energy_with_fermi_level_at_valence_band_top_eV": {"+1": 1.66, "0": 2.4, "-1": 3.69}, "formation_energy_with_fermi_level_in_mid_gap_eV": 2.36, "growth_for_these_energies": {"favours_the_defect": "most", "chemical_potentials_from_elements_at_0_K_eV": {"P": 0.0}, "in_equilibrium_with": ["the phases into which the crystal would decompose, in its place", "elemental P"]}, "opposite_growth": {"chemical_potentials_from_elements_at_0_K_eV": {"P": -0.7}, "in_equilibrium_with": ["the phases into which the crystal would decompose, in its place", "elemental In", "solid GaP from the Materials Project"], "adds_to_formation_energy_eV": 0.71}, "unpaired_electrons": {"+1": 0, "0": 1, "-1": 0}, "capture_of_a_carrier": {"charge_before": 0, "captures": "hole", "zero_phonon_line_eV": 0.74, "relaxation_energy_eV": 0.66, "mean_phonon_energy_meV": null, "huang_rhys_factor": null, "classical_barrier_to_nonradiative_capture_eV": null, "emission_peak_if_radiative_eV": null, "emission_width_at_300_K_eV": null}}, "structure": {"cell": {"a": 11.661}, "sites": [["In", "4a", 0, 0, 0], ["In", "24g", 0.0004, 0.25, 0.25], ["Ga", "4b", 0.5, 0.5, 0.5], ["P", "16e", 0.3804, 0.3804, 0.3804], ["P", "16e", 0.875, 0.875, 0.875]], "relaxed_in": "r²SCAN+rVV10", "starting_structure": "an ordered model of a disordered alloy, made by putting other elements into a structure from the Materials Project or the Crystallography Open Database and relaxing it with the learned potential PET-OMat"}, "ground_state": {"method": "r²SCAN+rVV10", "program": "our DFT code", "energy_above_hull_meV_per_atom": 14, "magnetic_order": "none"}, "notes_on_the_results": {"notes": ["Aligned by the mean electrostatic potential, HSE06's valence-band top lies 0.23 eV below r²SCAN+rVV10's, and its conduction-band bottom 0.16 eV above r²SCAN+rVV10's, whose gap is 1.02 eV with the supercell's settings. Unless it is said below, a deep level stays put while those edges move, so its depth changes by that edge's shift.", "At a charge of −1, it has 1 Ga at 2.23 Å, 1 P at 2.26 Å and 2 In at 2.79 Å, and one P atom has moved 1.2 Å away from it. At a charge of 0, with one unpaired electron and 57% of the atoms' spin on one P, it has 1 P at 2.15 Å and 1 Ga at 2.26 Å, and one P atom has moved 1.0 Å away from it. At a charge of +1, it has 2 P at 2.20 to 2.27 Å and 1 Ga at 2.25 Å, and one Ga atom has moved 0.9 Å away from it.", "These energies put the crystal 14 meV per atom above its competing phases of other formulas, which is within the functional's error, so it is taken as level with them, which narrows the chemical potentials' range or fixes them.", "At a charge of 0 the defect can capture a hole from the valence-band top, which frees 0.74 eV. The atoms then rearrange, by 17.1 amu^½ Å in mass-weighted distance, and give 0.66 eV to phonons, so the emission peaks at 0.07 eV. Of that relaxation, 0.04 eV is the correction for the cell's size, mostly for the ions' polarisation beyond it. The motion and its forces are only those within the cell. An atom moves by 1.5 Å or more, so that distance is too long if a like site lies nearer. By the forces that set off that motion, the phonons' mean energy is 17 meV, and so the Huang–Rhys factor is 38. That makes the band 0.25 eV wide at half its height in the cold, and 0.44 eV at 300 K. The two states' parabolas cross 0.00 eV up, which is the classical barrier to capture without light. Any error in HSE06's gap passes into these energies. One pair of parabolas doesn't describe so long a move, so the phonons' energy, the Huang–Rhys factor and the barrier can't be trusted. By these energies so much of what the capture frees goes to phonons that it would hardly give light, so its peak and width are only for information. In our tests in GaN, this method's emission peaks were 0.15 to 0.9 eV too low.", "With the Fermi level at the valence-band top, the formation energy is 6.71 eV at a charge of −2 and 8.48 eV at −3. By these runs those charges are never stable, and in a larger cell the defect may not keep them.", "The level (0/−1) lies inside r²SCAN's own conduction band, and would leave the gap if it moved with that edge to HSE06's. The level (0/−1) lies so near the conduction-band bottom that the charge −1 may not be stable. Each charge's spin was chosen in PBEsol, at a k-point that splits degenerate levels, so a higher one may be the true one. Only its likeliest places were calculated, so a lower one may have been missed. Only the nearest neighbours are listed, so longer bonds may be left out.", "The remaining notes are on the crystal's structure and ground state.", "At its size, the gap in r²SCAN+rVV10 is typically 20 to 40% too narrow, by our tests, and can be under half the real one."]}, "run_times": {"this_property": ["Our DFT code, r²SCAN single point, 2 runs (16 atoms): 5 s (3×3×3 k-mesh) and 8 s (5×5×5 k-mesh) on 4 vCPUs (AMD EPYC).", "Our DFT code, r²SCAN single point with band energies, 3 runs (16 atoms): from 6 s (3×3×3 k-mesh, bands at 2 k-points) to 12 s (3×3×3 k-mesh, bands at 22 k-points) on 4 vCPUs (AMD EPYC), summing to 28 s.", "Our DFT code, HSE06 single point (16 atoms, 4×4×4 k-mesh): 46 s on 16 vCPUs (AMD EPYC).", "Our DFT code, r²SCAN DFPT Γ-point phonons, permittivity and Born charges with their ground state (16 atoms, 4×4×4 k-mesh, 6×6×6 k-mesh for the density and further k-points of its own for the field's response): 83 s on 16 vCPUs (AMD EPYC).", "pydefect, finite-size charge corrections, 27 runs: 2 to 3 s each on 4 vCPUs, summing to 59 s.", "Its runs, timed or not, include those on the perfect crystal, and any on an element, but not those behind its hull of competing phases."]}}